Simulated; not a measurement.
{"formula": "MoTe4Br", "space_group": "P-1", "property": "relaxed structure and formation energy", "method": {"name": "r²SCAN+rVV10", "program": "dft", "known_error": "On layered crystals in our tests, it missed measured formation enthalpies by 0.08 eV per atom and volumes by 1.9% on average. Its competing phases and elements may have used one too. Put on one zero, their energies agreed within 0.13 meV per atom in nine of ten, but about one magnetic run in fifty ended in another state."}, "notes": ["A learned potential took the relaxation's first steps, and DFT finished it. No distortion of lower symmetry was looked for, except any that an order of spins or orbitals brings, so the crystal may be unstable against one.", "The values with spin–orbit coupling rest on a further run, with no atom moved. All the others leave it out.", "The hull is built from a list of measured and predicted phases of these elements, in the same method. Most of those were relaxed by a learned potential and then loosely by DFT, which in a few left the potential's cell as it was.", "In our tests the cohesive energies of 22 transition metals missed by 0.4 eV per atom on average, and a compound carries its elements' errors in proportion.", "A label such as Te1 counts that element's sites, in the structure's order.", "The formation energy is relative to bcc Mo, trigonal Te and solid Br₂.", "Our list of phases has no other structure of this formula, so none was compared.", "Without spin–orbit coupling, a narrow gap in r²SCAN+rVV10 of a compound of Sb, Te, Hg or Tl can be too wide as well as too narrow."], "structure": {"cell": {"a": 6.848, "b": 7.882, "c": 7.962, "alpha": 112.76, "beta": 102.87, "gamma": 101.44}, "sites": [["Mo", "2i", 0.2177, 0.5001, 0.4985], ["Te", "2i", 0.0354, 0.3851, 0.7283], ["Te", "2i", 0.1214, 0.8311, 0.6748], ["Te", "2i", 0.3895, 0.3578, 0.1906], ["Te", "2i", 0.4611, 0.2625, 0.5646], ["Br", "2i", 0.2561, 0.901, 0.083]], "relaxed_in": "r²SCAN+rVV10", "before_relaxation": {"source": "a calculated one from the Materials Project", "space_group": "P-1", "cell": {"a": 6.887, "b": 8.107, "c": 8.195, "alpha": 113.74, "beta": 102.93, "gamma": 101.26}, "sites": [["Mo", "2i", 0.2176, 0.5, 0.4991], ["Te", "2i", 0.0337, 0.3865, 0.7191], ["Te", "2i", 0.1224, 0.8247, 0.6775], ["Te", "2i", 0.3879, 0.3581, 0.1961], ["Te", "2i", 0.4622, 0.2687, 0.5606], ["Br", "2i", 0.2536, 0.9026, 0.0797]]}}, "values": {"formation_energy_eV_per_atom": -0.285, "energy_above_hull_meV_per_atom": 0, "cohesive_energy_eV_per_atom": 3.2, "band_gap_eV": 0.94, "gap_is_direct": false, "least_direct_gap_eV": 1.0, "density_g_per_cm3": 6.22, "volume_Å3_per_atom": 30.54, "magnetic_order": "none", "formation_energy_with_spin_orbit_eV_per_atom": -0.278, "band_gap_with_spin_orbit_eV": 0.92, "least_direct_gap_with_spin_orbit_eV": 0.97, "dimensions_of_bonding": 2, "is_polar": false, "nearest_neighbours_Å": {"Te–Te": 2.68, "Mo–Te": 2.73, "Te–Br": 2.97}, "neighbours": {"Mo": "8 Te at 2.73 to 2.89 Å and 1 Mo at 2.99 Å", "Te1": "2 Mo at 2.75 Å and 1 Te at 2.80 Å", "Te2": "2 Mo at 2.73 and 2.74 Å, 1 Te at 2.80 Å and 1 Br at 2.97 Å", "Te3": "1 Te at 2.68 Å, 2 Mo at 2.88 and 2.89 Å and 1 Br at 3.24 Å", "Te4": "1 Te at 2.68 Å and 2 Mo at 2.86 Å", "Br": "2 Te at 2.97 and 3.24 Å (86° apart)"}, "lowest_mixture_of_other_formulas": [{"formula": "Te", "share_of_atoms": 0.444}, {"formula": "MoTe2", "space_group": "P6_3/mmc", "share_of_atoms": 0.333, "formation_energy_eV_per_atom": -0.306, "structure_is_from": "the Materials Project"}, {"formula": "MoBr3", "space_group": "Pmmn", "share_of_atoms": 0.222, "formation_energy_eV_per_atom": -0.77, "structure_is_from": "the Materials Project"}], "energy_above_that_mixture_meV_per_atom": -12}, "notes_on_the_results": {"notes": ["The strongest bonds, judged by their lengths, form layers, and the shortest contact between those is Te–Br at 3.67 Å.", "The relaxed crystal is itself among the listed phases, one from the Materials Project, and the Materials Project or the COD lists a sample in its space group.", "No moments survive from a start with parallel spins.", "The band gap is indirect, from the zone-boundary point k = (0, 0.5, −0.5) to a point near k = (−0.34, 0.58, 0.08). The least direct gap lies at the zone-boundary point k = (0, 0.5, −0.5). Here k is in the reciprocal axes of the conventional cell."]}, "run_times": {"relaxation_and_ground_state": ["r²SCAN+rVV10 single point (12 atoms, 36 k-points, spin-polarised): 12 s on 16 vCPUs (AMD EPYC).", "r²SCAN+rVV10 single point (12 atoms, 36 k-points): 10 s on 4 vCPUs (AMD EPYC).", "r²SCAN+rVV10 relaxation, 2 runs (12 atoms): 15 s (120 k-points, 2 steps) and 18 s (36 k-points, 10 steps) on 16 vCPUs (AMD EPYC).", "r²SCAN+rVV10 single point with band energies, 3 runs (12 atoms, 80 k-points): from 10 s (bands at 15 k-points) to 19 s (bands at 204 k-points) on 16 vCPUs (AMD EPYC), summing to 43 s.", "r²SCAN+rVV10+SOC single point with band energies (12 atoms, 36 k-points, bands at 14 k-points): 21 s on 16 vCPUs (AMD EPYC).", "Together these used 30 vCPU-minutes."]}}